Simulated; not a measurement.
{"formula": "ScMgGa4", "space_group": "Immm", "property": "electric field gradients and quadrupole couplings", "method": {"name": "r²SCAN", "program": "dft", "known_error": "In our tests on 74 crystals, 83 quadrupole couplings of various elements lay typically 10% from the measured ones, and within 25% four times in five, though small ones can be far off."}, "notes": ["The gradients are for atoms at rest. Vzz is the tensor's principal value of largest size. A coupling is the size of eQVzz/h, for the isotope's tabulated quadrupole moment Q (Stone, IAEA, INDC(NDS)-0833, 2021)."], "caution": "Some of these results are doubtful; see the notes after them.", "structure": {"cell": {"a": 4.296, "b": 6.402, "c": 7.717}, "sites": [["Sc", "2a", 0, 0, 0], ["Mg", "2d", 0.5, 0, 0.5], ["Ga", "8l", 0, 0.2174, 0.334]], "relaxed_in": "r²SCAN", "starting_structure": "a calculated one from the Alexandria database"}, "values": {"sites": {"Sc": {"Vzz_1e21_V_per_m2": 1.62, "asymmetry": 0.36, "isotope": "45Sc", "quadrupole_coupling_size_MHz": 8.64, "highest_NQR_line_MHz": 1.83}, "Mg": {"Vzz_1e21_V_per_m2": 1.5, "asymmetry": 0.31, "isotope": "25Mg", "quadrupole_coupling_size_MHz": 7.2, "highest_NQR_line_MHz": 2.12}, "Ga": {"Vzz_1e21_V_per_m2": 4.23, "asymmetry": 0.23, "Vzz_axis": "at 68° to its shortest bond (to Ga)", "isotope": "69Ga", "quadrupole_coupling_size_MHz": 17.5, "highest_NQR_line_MHz": 8.82}}}, "ground_state": {"method": "r²SCAN", "program": "dft", "energy_above_hull_meV_per_atom": 31, "magnetic_order": "none"}, "notes_on_the_results": {"notes": ["By Löwdin's projections, Ga's p orbital along the axis of Vzz holds 0.77 electrons, and the two across it 0.85 each on average. These counts move charge from anions to cations, so they compare only between sites with like neighbours, and to about 0.03 electron. In our tests an imbalance of under 0.2 electron followed the gradient poorly.", "At Sc and Mg, a coarser mesh of k-points may change the gradient by up to a quarter, or by 0.04 × 10²¹ V/m² where it is small."]}, "run_times": {"this_property": ["r²SCAN single point with electric field gradients, 2 runs (6 atoms): 21 s (2,025 k-points) and 38 s (4,800 k-points) on 16 vCPUs (Intel Xeon).", "r²SCAN single point (6 atoms, 864 k-points): 31 s on 4 vCPUs (Intel Xeon).", "Together these used 18 vCPU-minutes."]}}